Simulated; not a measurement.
{"formula": "SbO2H5Cl6", "space_group": "C2/c", "property": "electric field gradients and quadrupole couplings", "method": {"name": "r²SCAN+rVV10", "program": "dft", "known_error": "In our tests on 74 crystals, 83 quadrupole couplings of various elements lay typically 10% from the measured ones, and within 25% four times in five, though small ones can be far off."}, "notes": ["The gradients are for atoms at rest. Vzz is the tensor's principal value of largest size. A coupling is the size of eQVzz/h, for the isotope's tabulated quadrupole moment Q (Stone, IAEA, INDC(NDS)-0833, 2021). A site's number counts its element's sites in the structure's order.", "Spin–orbit coupling is left out, which can move the gradients at and beside Sb. In our tests it moved some heavy elements' by next to nothing, and Bi's in Bi₂Se₃ by over half.", "Our tests had no ²H. Where water or a CH₃, NH₃ or NH₄ group turns, a measured coupling is an average, and can be far smaller.", "The remaining notes are on the crystal's structure and ground state.", "In a crystal of molecules, the gap in r²SCAN+rVV10 was typically 35 to 45% narrower than by G₀W₀ in our tests."], "caution": "Some of these results are doubtful; see the notes after them.", "structure": {"cell": {"a": 11.911, "b": 6.892, "c": 12.877, "beta": 114.69}, "sites": [["Sb", "4a", 0, 0, 0], ["O", "8f", 0.0922, 0.4878, 0.3381], ["H", "4e", 0, 0.4864, 0.25], ["H", "8f", 0.0827, 0.4178, 0.3999], ["H", "8f", 0.1157, 0.6209, 0.3651], ["Cl", "8f", 0.1148, 0.2913, 0.5767], ["Cl", "8f", 0.1309, 0.0663, 0.9037], ["Cl", "8f", 0.1356, 0.1792, 0.1605]], "relaxed_in": "r²SCAN+rVV10", "starting_structure": "a measured one from the Crystallography Open Database"}, "values": {"sites": {"Sb": {"Vzz_1e21_V_per_m2": -4.39, "asymmetry": 0.33, "isotope": "121Sb", "quadrupole_coupling_size_MHz": 57.6, "highest_NQR_line_MHz": 16.9}, "O": {"Vzz_1e21_V_per_m2": -14.4, "asymmetry": 0.55, "isotope": "17O", "quadrupole_coupling_size_MHz": 8.94, "highest_NQR_line_MHz": 2.55}, "H1": {"Vzz_1e21_V_per_m2": 0.31, "asymmetry": 0.85, "isotope": "2H", "quadrupole_coupling_size_MHz": 0.022, "highest_NQR_line_MHz": 0.021}, "H2": {"Vzz_1e21_V_per_m2": 3.7, "asymmetry": 0.12, "isotope": "2H", "quadrupole_coupling_size_MHz": 0.256, "highest_NQR_line_MHz": 0.2}, "H3": {"Vzz_1e21_V_per_m2": 3.55, "asymmetry": 0.13, "isotope": "2H", "quadrupole_coupling_size_MHz": 0.245, "highest_NQR_line_MHz": 0.192}, "Cl1": {"Vzz_1e21_V_per_m2": 23.1, "asymmetry": 0.17, "Vzz_axis": "towards a neighbouring Sb", "isotope": "35Cl", "quadrupole_coupling_size_MHz": 45.5, "highest_NQR_line_MHz": 22.9}, "Cl2": {"Vzz_1e21_V_per_m2": 23.0, "asymmetry": 0.19, "Vzz_axis": "towards a neighbouring Sb", "isotope": "35Cl", "quadrupole_coupling_size_MHz": 45.4, "highest_NQR_line_MHz": 22.8}, "Cl3": {"Vzz_1e21_V_per_m2": 25.9, "asymmetry": 0.04, "Vzz_axis": "towards a neighbouring Sb", "isotope": "35Cl", "quadrupole_coupling_size_MHz": 51.2, "highest_NQR_line_MHz": 25.6}}}, "ground_state": {"method": "r²SCAN+rVV10", "program": "dft", "energy_above_hull_meV_per_atom": 0, "magnetic_order": "none"}, "notes_on_the_results": {"notes": ["By Löwdin's projections, Cl1's p orbital along the axis of Vzz holds 1.53 electrons, and the two across it 1.94 each on average; Cl2's p orbital along the axis of Vzz holds 1.54 electrons, and the two across it 1.94 each on average; Cl3's p orbital along the axis of Vzz holds 1.50 electrons, and the two across it 1.95 each on average. These counts move charge from anions to cations, so they compare only between sites with like neighbours, and to about 0.03 electron. In our tests such counts followed large changes of a gradient, but not always those of about 10%.", "Where the asymmetry is near 1, Vzz's sign and axis say little."]}, "run_times": {"this_property": ["r²SCAN+rVV10 single point with electric field gradients (28 atoms, 96 k-points): 18 s on 16 vCPUs (AMD EPYC).", "r²SCAN+rVV10 single point (28 atoms, 96 k-points): 19 s on 16 vCPUs (AMD EPYC).", "Together these used 9.9 vCPU-minutes."]}}